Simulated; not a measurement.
{"formula": "La4CoPd", "space_group": "C2/c", "property": "relaxed structure and formation energy", "method": {"name": "r²SCAN", "program": "dft", "known_error": "On magnetic metals in our tests, it missed measured formation enthalpies by 0.08 eV per atom and volumes by 2% on average. Its competing phases and elements may have used any of our builds. Put on one zero, their energies agreed within 0.13 meV per atom in nine of ten, but about one magnetic run in fifty ended in another state."}, "notes": ["A learned potential took the relaxation's first steps, and DFT finished it. No distortion of lower symmetry was looked for, except any that an order of spins or orbitals brings, so the crystal may be unstable against one.", "The hull is built from a list of measured and predicted phases of these elements, in the same method. Most of those were relaxed by a learned potential and then loosely by DFT, which in a few left the potential's cell as it was.", "In our tests the cohesive energies of 22 transition metals missed by 0.4 eV per atom on average, and a compound carries its elements' errors in proportion.", "The states at the Fermi level are averaged over about 0.1 eV.", "A label such as La1 counts that element's sites, in the structure's order.", "Our list of phases has no other structure of this formula, so none was compared.", "r²SCAN puts the magnetic metals Cr, Fe and Co too low in energy beside many of their compounds, so one that has been made can seem unstable, most of all where that element is among its competing phases. In our tests, the formation energies of CoSb, Co₂P, Zr₂Co, HfCo₂, FeGe, FeSi and Cr₃Si lay about 0.1 to 0.2 eV per atom above measured ones, but those of Pt's alloys with Cr or Fe (CrPt₃, FePt, FePt₃ and Fe₃Pt) lay about as far below.", "r²SCAN can give a metal moments that are too large, or that the real one lacks, and can choose the wrong order."], "values": {"formation_energy_eV_per_atom": -0.273, "energy_above_hull_meV_per_atom": 51, "cohesive_energy_eV_per_atom": 4.36, "band_gap_eV": 0.0, "states_at_fermi_level_per_eV_per_atom": 0.88, "unenhanced_sommerfeld_coefficient_mJ_per_K2_per_mol_of_atoms": 2.06, "density_g_per_cm3": 6.97, "volume_Å3_per_atom": 28.63, "magnetic_order": "ferromagnetic", "kind_of_order_is_decided_in_this_method": true, "net_moment_μB_per_formula_unit": 0.58, "dimensions_of_bonding": 3, "is_polar": false, "nearest_neighbours_Å": {"La–Co": 2.68, "La–Pd": 2.9}, "neighbours": {"La1": "2 Co at 2.68 and 2.77 Å (73° apart), 2 Pd at 3.22 and 3.50 Å and 7 La at 3.46 to 3.94 Å", "La2": "2 Pd at 2.90 and 3.16 Å, 2 Co at 3.19 and 3.37 Å and 7 La at 3.55 to 3.94 Å", "Co": "8 La (4 at 2.68 to 2.77 and 4 at 3.19 to 3.37 Å) and 2 Co at 3.24 Å", "Pd": "8 La at 2.90 to 3.50 Å"}, "lowest_mixture_of_other_formulas": [{"formula": "La7Pd3", "space_group": "P6_3mc", "share_of_atoms": 0.556, "formation_energy_eV_per_atom": -0.534, "structure_is_from": "the Materials Project"}, {"formula": "LaCo", "space_group": "P6_3/mmc", "share_of_atoms": 0.259, "formation_energy_eV_per_atom": -0.07, "structure_is_from": "our own calculations"}, {"formula": "La4Co", "space_group": "I4_1/amd", "share_of_atoms": 0.185, "formation_energy_eV_per_atom": -0.05, "structure_is_from": "Alexandria"}], "energy_above_that_mixture_meV_per_atom": 51}, "structure": {"cell": {"a": 8.7, "b": 12.485, "c": 6.479, "beta": 102.47}, "sites": [["La", "8f", 0.1012, 0.1616, 0.0209], ["La", "8f", 0.1878, 0.4161, 0.4388], ["Co", "4e", 0, 0.999, 0.25], ["Pd", "4e", 0, 0.6235, 0.25]], "relaxed_in": "r²SCAN", "before_relaxation": {"source": "a calculated one from the Alexandria database", "space_group": "C2/c", "cell": {"a": 8.719, "b": 12.335, "c": 6.53, "beta": 102.23}, "sites": [["La", "8f", 0.0996, 0.1603, 0.0224], ["La", "8f", 0.1869, 0.4149, 0.4349], ["Co", "4e", 0, 0.9975, 0.25], ["Pd", "4e", 0, 0.6253, 0.25]]}}, "notes_on_the_results": {"notes": ["The formation energy is relative to double hcp La, ferromagnetic fcc Co (lower in r²SCAN than its usual form) and fcc Pd (ferromagnetic in r²SCAN, unlike the real metal; the moments lower that metal by about 10 meV per Pd atom)."]}, "run_times": {"relaxation_and_ground_state": ["The learned potential PET-OMat, first guess at the structure, which DFT may not use (12 atoms): 13 s on 4 vCPUs (AMD EPYC).", "r²SCAN single point (12 atoms, 30 k-points, spin-polarised): 33 s on 4 vCPUs (AMD EPYC).", "r²SCAN single point, 13 runs: from 11 s (12 atoms, 144 k-points, light settings) to 4.2 min (24 atoms, 144 k-points, spin-polarised) on 16 vCPUs (AMD EPYC), summing to 15 min.", "r²SCAN relaxation, 2 runs (12 atoms, 126 k-points, spin-polarised, 6 steps): 62 to 96 s each on 16 vCPUs (AMD EPYC).", "r²SCAN single point, 3 runs (24 atoms, spin-polarised, light settings): from 2.7 min (72 k-points) to 6.3 min (75 k-points) on 16 vCPUs (AMD EPYC), summing to 12 min.", "r²SCAN single point with band energies (12 atoms, 288 k-points, bands at 205 k-points, spin-polarised): 95 s on 16 vCPUs (AMD EPYC).", "Together these used 8.5 vCPU-hours."]}}